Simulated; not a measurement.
{"formula": "CaS3O10", "space_group": "P2_1/c", "property": "point defect", "of": {"defect": "Li on Ca's site"}, "method": {"name": "r²SCAN supercell at one k-point, searched from several starting structures in PBEsol, corrected for its size, and set against HSE06's band edges", "program": "VASP 6.6.1, with our DFT code for the band edges and the permittivity, and pydefect 0.10.1 for the correction", "known_error": "Twenty-four acceptors' levels were 0.26 eV from measured ones on average, and mostly too deep; formation energies were 0.5 eV off for Schottky and Frenkel pairs, nearly all in halides, and a like calculation of neutral oxygen vacancies was 0.8 eV off."}, "notes": ["Charges from +1 to −1 were calculated, in a supercell of 112 atoms whose images lie 12.4 Å apart. There, at one mean-value k-point, away from Γ, VASP relaxed eight defect structures with PBEsol, and then, with r²SCAN, the best at each charge that the defect held. A relaxation stops, often at its first step in the second functional, once it is predicted to gain under 4 meV more in the first or 8 meV in the second, and that gain is counted. One that runs out of steps may have up to 50 meV left. The size correction (after Kumagai and Oba) uses a static permittivity of 5.3 to 6.1 by axis.", "Only the nearest neighbours are listed, so longer bonds may be left out.", "The remaining notes are on the crystal's structure and ground state.", "The gap in r²SCAN is typically 20 to 30% too narrow, by our tests."], "caution": "Some of these results are doubtful; see the notes after them.", "structure": {"cell": {"a": 8.425, "b": 9.075, "c": 12.935, "beta": 128.83}, "sites": [["Ca", "4e", 0.2259, 0.2253, 0.0228], ["S", "4e", 0.0556, 0.0763, 0.2128], ["S", "4e", 0.2961, 0.612, 0.1388], ["S", "4e", 0.3533, 0.6645, 0.502], ["O", "4e", 0.0078, 0.5759, 0.6728], ["O", "4e", 0.0918, 0.6552, 0.0795], ["O", "4e", 0.1182, 0.1609, 0.1497], ["O", "4e", 0.1646, 0.1045, 0.3511], ["O", "4e", 0.1784, 0.6497, 0.3488], ["O", "4e", 0.3196, 0.5644, 0.5716], ["O", "4e", 0.328, 0.0423, 0.6338], ["O", "4e", 0.3299, 0.6721, 0.0273], ["O", "4e", 0.4526, 0.6863, 0.26], ["O", "4e", 0.4608, 0.1578, 0.9793]], "relaxed_in": "r²SCAN", "starting_structure": "a calculated one from the Materials Project"}, "values": {"stable_charges": null, "transition_levels": null, "formation_energy_with_fermi_level_at_valence_band_top_eV": null, "formation_energy_with_fermi_level_in_mid_gap_eV": null}, "ground_state": {"method": "r²SCAN", "program": "our DFT code", "energy_above_hull_meV_per_atom": 0, "magnetic_order": "none"}, "notes_on_the_results": {"notes": ["The band edges are HSE06's, by our DFT code, 7.3 eV apart. Aligned by the mean electrostatic potential, HSE06's valence-band top lies 0.86 eV below r²SCAN's, and its conduction-band bottom 0.53 eV above r²SCAN's, whose gap is 5.89 eV with the supercell's settings. Unless it is said below, a deep level stays put while those edges move, so its depth changes by that edge's shift.", "The defect's levels aren't settled, since at a charge of +1 a run didn't finish or didn't settle.", "The study goes on without counting those runs of the defect, so none of the numbers below is settled. That leaves no calculated state at a charge of +1, though one there may be stable. It may lie far lower, so any formation energy below may be far too high, and any charge beyond those that were calculated is a guess. As the Fermi level rises through the gap, the defect's charge goes from 0 to −1. (0/−1) lies 1.98 eV above the valence-band top and 5.30 eV below the conduction-band bottom: its hole traps itself on a pair of O that were 2.43 Å apart. That comes from the closed shell's own orbital, counted from the band edge, which avoids the self-interaction that spreads such a carrier. This level moves with that edge, so HSE06's shift is no part of its depth.", "At a charge of −1, it has 5 O at 2.01 to 2.60 Å, where Ca had 8 O at 2.38 to 2.70 Å (of which 3 O are now 2.69 to 3.21 Å away), and lies 0.5 Å off the site. At a charge of 0 the defect has the trapped hole. It is shared by two O, which close from 2.43 to 2.27 Å and hold 64% and 26% of its orbital. Another bond of 1.75 Å, between one O and one S, shortens by 0.18 Å. Farther out, one Li at 2.69 Å moves most, by 0.33 Å outwards.", "Formation energy, not settled: −0.65 eV with the Fermi level in mid-gap (1.01 eV at the valence-band top and −4.29 eV at the conduction-band bottom), under the conditions of growth that favour the defect most, with chemical potentials, counted from the elements at 0 K, of −4.78 eV for Li and −9.44 eV for Ca, in equilibrium with O₂ gas at 1000 K and 1 bar, solid SO₃ from the Materials Project and solid Li₂S₅O₁₆ from OQMD. Where the energy is below zero, the defect would form until it had moved the Fermi level.", "At a charge of 0 the defect can capture an electron from the conduction-band bottom, which frees 5.30 eV. Its luminescence isn't settled, since its levels aren't, so these numbers are only for information. The atoms then move, by 2.7 amu^½ Å in mass-weighted distance, and give 1.50 eV to phonons, so the emission peaks at 3.80 eV. Of that relaxation, 0.37 eV is the correction for the cell's size, mostly for the ions' polarisation beyond it. The motion and its forces are only those within the cell. By the forces that set off that motion, the phonons' mean energy is 89 meV, and so the Huang–Rhys factor is 17. That makes the band 0.86 eV wide at half its height in the cold, and 0.89 eV at 300 K. The two states' parabolas cross 2.4 eV up, which is the classical barrier to capture without light. Any error in HSE06's gap passes into these energies.", "At a charge of +1 at least one starting structure didn't settle, or rearranged the whole cell, and is left out."]}, "run_times": {"this_property": ["Our DFT code, r²SCAN single point (56 atoms, 12 k-points): 20 s on 4 vCPUs (Intel Xeon 6975P-C).", "Our DFT code, HSE06 single point with band energies (56 atoms, 8 k-points, bands at 1 k-point): 3.1 min on 32 vCPUs (AMD EPYC).", "Our DFT code, r²SCAN single point with band energies (56 atoms, 36 k-points, bands at 4 k-points): 16 s on 16 vCPUs (AMD EPYC).", "Our DFT code, r²SCAN DFPT Γ-point phonons, permittivity and Born charges with their ground state (56 atoms, 12 k-points, further k-points of its own for the field's response): 3.6 min on 16 vCPUs (AMD EPYC).", "pydefect, finite-size charge corrections, 15 runs: 2 to 4 s each on 4 vCPUs (AMD EPYC), summing to 37 s.", "Its runs, timed or not, include those on the perfect crystal, and any on an element, but not those behind its hull of competing phases."]}}